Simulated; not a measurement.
{"formula": "YSc5In2", "space_group": "Pbam", "property": "Bader charges", "method": {"name": "r²SCAN, with Bader's analysis of an all-electron density by linearised augmented plane waves (LAPW), on the structure that was relaxed by PAW", "program": "The DFT code, after a first analysis in the DFT code", "known_error": "LAPW is used since a first analysis by PAW showed a very flat density between the atoms. There a small change of the density can create, remove or multiply the electrons outside the atoms, and the DFT code warns that even a small error or strain can change an atom's charge by over 1 e. We give no figure for LAPW's own error, and these values are for one functional, one volume and one k-mesh, and for its default basis. A larger basis can still change or remove a faint maximum."}, "notes": ["Sites are numbered by element in the order of the structure's list, and are given only where an element's atoms differ by 0.05 e or more.", "A Bader charge is not an oxidation state: in a salt it's usually smaller, and in an alloy it also counts how the atoms share the space.", "Our own script averages the atoms' charges, and gives any maximum of the density on a bond between two like atoms of a non-metal or metalloid to those atoms.", "Electrons between the atoms, as in an electride, count as an atom's unless the density has a maximum there.", "The remaining notes are on the crystal's structure and ground state.", "r²SCAN can give a metal moments that are too large, or that the real one lacks, and can choose the wrong order."], "values": {"mean_charges_e": {"Y": 1.0, "Sc": 0.76, "In": -2.4}, "charges_of_unlike_sites_e": {"Sc1": 0.56, "Sc2": 0.85, "Sc3": 0.78}, "mean_basin_volumes_Å3": {"Y": 20.5, "Sc": 18.1, "In": 41.2}}, "structure": {"cell": {"a": 6.493, "b": 13.001, "c": 4.581}, "sites": [["Y", "2a", 0, 0, 0], ["Sc", "2c", 0, 0.5, 0], ["Sc", "4g", 0.0026, 0.2543, 0], ["Sc", "4h", 0.2441, 0.6287, 0.5], ["In", "4h", 0.2479, 0.3731, 0.5]], "relaxed_in": "r²SCAN", "starting_structure": "a calculated one from the Alexandria database"}, "ground_state": {"method": "r²SCAN", "program": "dft", "energy_above_hull_meV_per_atom": 33, "magnetic_order": "ferromagnetic"}, "notes_on_the_results": {"notes": ["LAPW finds no maxima of the density that belong to no atom, but a small change of the density could create some.", "A run by PAW on the same build, with a cutoff of 700 eV, has no electrons outside the atoms, and the same charges within 0.03 e.", "The LAPW run was spin-polarised, and its cell of 16 atoms ended with an absolute magnetisation of 8.39 μB, for the first analysis's 8.38."]}, "run_times": {"this_property": ["r²SCAN single point with Bader charges (16 atoms, 240 k-points, spin-polarised): 69 s on 16 vCPUs (AMD EPYC).", "r²SCAN all-electron LAPW single point with Bader charges (16 atoms, 240 k-points, spin-polarised): 13 min on 4 vCPUs (Intel Xeon).", "r²SCAN single point with Bader charges (16 atoms, 240 k-points, spin-polarised, 700 eV cutoff): 2.4 min on 4 vCPUs (Intel Xeon).", "Together these used 82 vCPU-minutes."]}}